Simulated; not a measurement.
{"material": "amorphous SiO₂/largely crystalline HfO₂ with an oxide layer of 75% Zr and 25% Ta", "family": "dipole layers between amorphous silica and largely crystalline hafnia", "design": {"dopant": "Zr", "codopant": "Ta", "share": 25}, "added_cations_1e14_per_cm2": {"Ta": 1.81, "Zr": 5.44}, "method": "Learned potentials made this structure. NEP89 quenched the two films, and PET-MAD relaxed them, and then, with every mass set to 25 u, melted the middle of the stack at 5000 K, held it at 3200 K for 4.5 ps, cooled it to 1400 K in 9 ps and then to 100 K, and relaxed it. r²SCAN at 500 eV (PAW, Γ point, dipole correction) then relaxed it for up to 12 steps, towards 0.12 eV/Å. Atoms tagged 0 stayed where the potentials put them, and those tagged 2 moved as one body. The undoped stacks' and crystalline oxides' values were calculated beforehand in the DFT code, with the same PAW files. A threshold shift is the vacuum step of a blank, which is the same stack with a layer of HfO₂, less this stack's.", "check_against_measurements": "This method missed its check: for six elements, differences between mean shifts were 0.32 V off, where 0.25 was allowed and predicting no change gives 0.44. That supports a large change's direction, and not its size. The other quantities are unchecked. No measured shift was compared for Zr.", "limits": "There is no silicon channel, gate metal or fixed charge, and the layer was put at the interface by hand. The potentials have no explicit long-range electrostatics. PET-MAD's energies favour large dipoles more than r²SCAN's do, so it probably exaggerates differences between layers. The slab's free faces can set its gap. The melt's height is fixed by an assumed volume for each oxide, which the added thickness mostly repeats.", "note": "This is one small glass. Its step scatters from glass to glass by 0.6 to 1.2 V, depending on the layer, so only the mean of many is a prediction. A state's shares are as the DFT code divides it among the atoms, and another division would give other shares.", "zero_of_the_shifts": "The blank only adds HfO₂ to HfO₂, which should shift nothing, yet its vacuum step lies 0.26 ± 0.05 V from that of the stack with no layer, for an unknown cause. So the zero of these shifts is unsure by about that much, and those from the blank were mostly more negative than the measured ones. This layer's mean shift is negative from the blank and positive from the stack with no layer, so the calculation doesn't show which way it moves a threshold.", "threshold_shift_of_all_cells_V": {"mean": -0.126, "standard_error": 0.059, "cells": 127, "mean_from_the_stack_with_no_layer": 0.139}, "r2SCAN": {"vacuum_step_hafnia_less_silica_eV": -0.862, "slab_gap_eV": 3.731, "highest_filled_state_shares": {"O": 0.93, "Si": 0.0, "Hf": 0.06, "Ta": 0.01, "Zr": 0.0}, "lowest_empty_state_shares": {"O": 0.36, "Si": 0.01, "Hf": 0.03, "Ta": 0.52, "Zr": 0.08}, "threshold_shift_V": -0.84, "largest_force_left_eV_per_angstrom": 0.113, "dopants": {"Ta": {"effective_coordination_number": 4.62, "oxygen_bond_angstrom": 1.93, "share_of_its_oxygens_on_Si": 0.2, "share_of_its_oxygens_on_Hf": 0.5}, "Zr": {"effective_coordination_number": 4.99, "oxygen_bond_angstrom": 2.071, "share_of_its_oxygens_on_Si": 0.15, "share_of_its_oxygens_on_Hf": 0.65}}, "Si_O_Si_bridges": 45, "oxygens_on_one_Si": 6, "O_O_bonds": 0}, "structure_from_the_learned_potentials": {"cell_angstrom": [10.5, 10.5, 29.0], "elements": "O O O O O Si Si Si Si O Si Si O O O O O O O O Si Si O O Si Si O O O O Si O O Si Si O O Si O O Si Si Si Si O Si O O O O O O Si Si O O O Si O O O O O Si O O O O O Si O O Hf O Hf Hf Hf Hf O O O O O O O O O O O Hf O O O O O O O O O O O O O O Hf Hf Hf O O O O O Hf Hf Hf O O O O O Hf Hf Hf Hf Hf Hf O Hf O Hf Hf O O O O O Hf Hf O O Hf O O O Ta O O O Zr O O O Zr Zr O O O O O O Ta O O Zr Zr Zr O O O", "tags": "0110100111100100111001010110001111000011111110111000011100000000001110012211112111212112212221211212122112122121212112121221222211221111212221121111111111111111111111111", "positions_angstrom": [[1.5, 6.109, 8.481], [0.25, 1.561, 11.51], [1.393, 8.857, 14.158], [9.453, 1.032, 5.154], [3.856, 9.344, 10.437], [4.208, 8.184, 6.159], [9.647, 2.476, 5.949], [9.997, 5.607, 13.251], [0.534, 8.235, 11.587], [4.905, 7.148, 11.74], [7.171, 4.036, 9.469], [3.072, 6.487, 8.348], [7.533, 4.379, 7.85], [9.808, 4.676, 11.964], [8.498, 3.562, 5.536], [2.8, 2.696, 7.473], [2.285, 1.596, 9.808], [0.713, 3.688, 9.942], [4.211, 4.523, 11.319], [9.347, 2.106, 7.512], [7.524, 4.675, 6.264], [9.864, 4.465, 10.371], [7.769, 8.031, 7.593], [2.05, 3.218, 12.096], [6.704, 9.218, 7.623], [0.136, 6.862, 8.827], [6.028, 5.115, 12.998], [3.265, 4.152, 5.389], [8.193, 6.123, 5.879], [9.105, 8.671, 5.353], [1.365, 2.483, 10.793], [6.084, 2.356, 12.799], [9.329, 0.385, 9.612], [6.628, 1.732, 11.416], [9.963, 10.041, 5.665], [0.976, 9.902, 5.146], [5.645, 8.907, 6.438], [2.952, 1.328, 8.338], [5.744, 0.451, 10.987], [2.393, 1.343, 14.572], [5.469, 5.578, 11.562], [3.601, 7.858, 11.015], [9.541, 0.519, 11.197], [3.106, 4.447, 12.484], [9.646, 5.808, 9.528], [2.338, 2.895, 5.916], [8.146, 1.116, 11.756], [3.463, 6.759, 9.852], [6.478, 5.314, 10.265], [3.351, 7.867, 7.512], [0.69, 3.065, 5.784], [9.98, 10.101, 7.288], [4.397, 5.188, 6.027], [5.01, 10.234, 9.763], [5.965, 9.153, 9.045], [2.574, 5.905, 12.805], [5.934, 4.643, 5.824], [2.359, 10.478, 5.761], [3.961, 5.355, 7.595], [3.424, 9.337, 5.339], [2.252, 0.192, 7.393], [2.692, 1.472, 5.166], [4.458, 0.77, 8.601], [8.807, 7.499, 6.486], [10.143, 7.243, 7.349], [4.354, 6.725, 5.412], [0.284, 7.997, 9.985], [8.615, 3.561, 10.02], [6.407, 2.699, 10.065], [9.003, 0.622, 8.069], [7.481, 0.161, 7.639], [9.545, 3.72, 16.805], [4.022, 5.054, 23.425], [5.172, 3.303, 23.85], [8.396, 8.505, 19.767], [8.759, 1.9, 16.279], [0.556, 6.94, 18.119], [0.648, 10.278, 18.552], [10.422, 3.313, 23.854], [1.681, 10.454, 20.238], [7.218, 4.796, 17.997], [9.455, 3.437, 19.596], [2.73, 3.311, 23.801], [9.48, 6.67, 19.528], [5.492, 5.054, 22.036], [9.951, 1.431, 17.986], [7.533, 3.112, 15.246], [5.491, 8.556, 22.034], [10.418, 10.312, 23.849], [5.572, 10.076, 18.345], [7.976, 10.31, 23.799], [8.018, 8.56, 21.842], [5.493, 1.557, 22.031], [1.423, 5.074, 18.324], [2.727, 10.308, 23.796], [9.854, 8.736, 18.028], [1.622, 6.813, 20.174], [2.771, 1.563, 21.842], [2.16, 8.199, 11.75], [2.769, 8.561, 21.837], [2.085, 1.597, 18.24], [5.169, 10.306, 23.846], [5.166, 6.804, 23.849], [1.802, 3.277, 16.362], [8.119, 5.064, 16.05], [1.357, 10.312, 22.324], [3.248, 1.56, 19.866], [8.02, 5.058, 21.844], [10.418, 6.809, 23.85], [7.366, 9.041, 18.075], [7.975, 6.813, 23.8], [4.649, 10.313, 16.529], [6.61, 3.307, 22.324], [8.298, 1.559, 19.659], [1.36, 3.313, 22.326], [1.67, 3.222, 20.173], [7.066, 6.868, 20.215], [8.022, 1.562, 21.843], [6.868, 10.438, 20.11], [7.979, 3.31, 23.801], [3.002, 5.127, 19.729], [4.019, 8.556, 23.422], [9.27, 8.559, 23.427], [8.136, 5.126, 19.763], [6.606, 6.806, 22.325], [9.273, 5.059, 23.428], [2.725, 6.811, 23.792], [4.025, 1.556, 23.425], [4.423, 5.253, 17.87], [0.595, 3.23, 18.358], [6.608, 10.308, 22.324], [0.241, 8.561, 22.037], [4.177, 6.629, 20.158], [6.878, 3.25, 20.091], [4.773, 8.112, 18.066], [9.132, 6.628, 16.873], [9.273, 1.562, 23.428], [3.223, 8.274, 19.809], [0.243, 1.565, 22.038], [2.77, 5.056, 21.84], [1.355, 6.81, 22.321], [10.394, 2.059, 14.695], [4.783, 2.787, 16.177], [0.241, 5.06, 22.035], [1.508, 3.109, 14.613], [1.117, 6.825, 16.179], [9.164, 10.296, 15.617], [1.448, 10.434, 16.581], [3.427, 1.281, 16.515], [4.17, 10.098, 19.807], [4.192, 3.454, 19.729], [9.459, 10.328, 19.923], [5.578, 3.452, 18.167], [2.02, 7.012, 14.508], [4.733, 1.518, 18.392], [3.482, 3.812, 13.974], [7.344, 1.676, 17.796], [1.856, 8.52, 18.342], [8.759, 5.734, 14.238], [6.688, 7.598, 16.042], [5.084, 6.718, 16.719], [6.049, 5.18, 15.747], [0.704, 4.883, 14.152], [8.418, 8.465, 16.485], [0.689, 0.015, 14.855], [5.679, 3.621, 14.342], [10.156, 9.624, 11.883], [10.491, 7.084, 12.666], [3.819, 7.045, 15.443]]}, "structure_after_r2SCAN": {"cell_angstrom": [10.5, 10.5, 29.0], "elements": "O O O O O Si Si Si Si O Si Si O O O O O O O O Si Si O O Si Si O O O O Si O O Si Si O O Si O O Si Si Si Si O Si O O O O O O Si Si O O O Si O O O O O Si O O O O O Si O O Hf O Hf Hf Hf Hf O O O O O O O O O O O Hf O O O O O O O O O O O O O O Hf Hf Hf O O O O O Hf Hf Hf O O O O O Hf Hf Hf Hf Hf Hf O Hf O Hf Hf O O O O O Hf Hf O O Hf O O O Ta O O O Zr O O O Zr Zr O O O O O O Ta O O Zr Zr Zr O O O", "tags": "0110100111100100111001010110001111000011111110111000011100000000001110012211112111212112212221211212122112122121212112121221222211221111212221121111111111111111111111111", "positions_angstrom": [[1.5, 6.109, 8.481], [0.308, 1.675, 11.49], [1.459, 8.975, 14.067], [9.453, 1.032, 5.154], [3.897, 9.395, 10.429], [4.208, 8.184, 6.159], [9.647, 2.476, 5.949], [10.173, 5.735, 13.138], [0.617, 8.363, 11.497], [5.041, 7.257, 11.621], [7.239, 4.079, 9.453], [3.072, 6.487, 8.348], [7.533, 4.379, 7.85], [9.989, 4.705, 11.925], [8.498, 3.562, 5.536], [2.8, 2.696, 7.473], [2.303, 1.603, 9.802], [0.757, 3.73, 9.84], [4.406, 4.608, 11.19], [9.347, 2.106, 7.512], [7.524, 4.675, 6.264], [9.935, 4.519, 10.336], [7.769, 8.031, 7.593], [2.188, 3.35, 11.964], [6.704, 9.218, 7.623], [0.165, 6.917, 8.822], [6.233, 5.264, 12.867], [3.265, 4.152, 5.389], [8.193, 6.123, 5.879], [9.105, 8.671, 5.353], [1.425, 2.572, 10.739], [6.143, 2.439, 12.732], [9.364, 0.444, 9.604], [6.692, 1.79, 11.375], [9.963, 10.041, 5.665], [0.976, 9.902, 5.146], [5.645, 8.907, 6.438], [2.952, 1.328, 8.338], [5.846, 0.484, 10.94], [2.632, 1.569, 14.372], [5.626, 5.702, 11.456], [3.661, 7.898, 10.985], [9.605, 0.622, 11.176], [3.267, 4.576, 12.313], [9.674, 5.896, 9.565], [2.338, 2.895, 5.916], [8.212, 1.202, 11.744], [3.466, 6.793, 9.842], [6.618, 5.421, 10.164], [3.351, 7.867, 7.512], [0.69, 3.065, 5.784], [9.98, 10.101, 7.288], [4.397, 5.188, 6.027], [5.053, 10.263, 9.756], [5.979, 9.151, 9.044], [2.746, 6.056, 12.557], [5.934, 4.643, 5.824], [2.359, 10.478, 5.761], [3.961, 5.355, 7.595], [3.424, 9.337, 5.339], [2.252, 0.192, 7.393], [2.692, 1.472, 5.166], [4.458, 0.77, 8.601], [8.807, 7.499, 6.486], [10.143, 7.243, 7.349], [4.354, 6.725, 5.412], [0.372, 8.115, 9.898], [8.679, 3.614, 10.021], [6.467, 2.749, 10.025], [9.003, 0.622, 8.069], [7.481, 0.161, 7.639], [9.814, 3.948, 16.611], [4.403, 5.298, 23.208], [5.553, 3.547, 23.632], [8.724, 8.759, 19.537], [9.043, 2.129, 16.09], [0.887, 7.172, 17.931], [0.969, 10.507, 18.349], [10.803, 3.557, 23.636], [2.044, 10.689, 20.02], [7.5, 5.057, 17.833], [9.781, 3.692, 19.389], [3.111, 3.555, 23.583], [9.814, 6.908, 19.314], [5.874, 5.298, 21.819], [10.252, 1.669, 17.793], [7.777, 3.311, 15.083], [5.872, 8.8, 21.816], [10.8, 10.556, 23.631], [5.903, 10.311, 18.121], [8.358, 10.554, 23.582], [8.4, 8.804, 21.625], [5.874, 1.802, 21.814], [1.721, 5.296, 18.142], [3.108, 10.552, 23.579], [10.172, 8.965, 17.799], [1.98, 7.054, 19.946], [3.152, 1.807, 21.624], [2.231, 8.32, 11.712], [3.15, 8.806, 21.619], [2.4, 1.796, 18.044], [5.55, 10.551, 23.629], [5.548, 7.049, 23.631], [2.072, 3.481, 16.222], [8.377, 5.289, 15.916], [1.738, 10.557, 22.106], [3.589, 1.777, 19.652], [8.401, 5.303, 21.627], [10.799, 7.053, 23.632], [7.69, 9.279, 17.832], [8.356, 7.057, 23.582], [4.958, 10.548, 16.307], [6.992, 3.551, 22.107], [8.636, 1.804, 19.45], [1.742, 3.557, 22.108], [2.026, 3.446, 19.956], [7.415, 7.126, 19.998], [8.403, 1.806, 21.626], [7.232, 10.664, 19.885], [8.36, 3.554, 23.584], [3.347, 5.364, 19.508], [4.401, 8.8, 23.205], [9.651, 8.804, 23.21], [8.475, 5.379, 19.563], [6.988, 7.05, 22.107], [9.654, 5.303, 23.211], [3.107, 7.056, 23.575], [4.406, 1.8, 23.207], [4.698, 5.493, 17.66], [0.915, 3.461, 18.175], [6.989, 10.552, 22.106], [0.623, 8.806, 21.82], [4.52, 6.869, 19.931], [7.226, 3.482, 19.893], [5.083, 8.346, 17.825], [9.471, 6.841, 16.669], [9.655, 1.806, 23.211], [3.57, 8.516, 19.586], [0.624, 1.809, 21.82], [3.152, 5.3, 21.622], [1.737, 7.054, 22.104], [10.632, 2.29, 14.524], [5.016, 3.008, 15.994], [0.622, 5.305, 21.818], [1.746, 3.332, 14.481], [1.48, 6.966, 16.019], [9.445, 10.536, 15.436], [1.737, 10.677, 16.365], [3.692, 1.472, 16.314], [4.536, 10.324, 19.6], [4.538, 3.686, 19.52], [9.814, 10.562, 19.715], [5.887, 3.673, 17.971], [2.271, 7.177, 14.318], [5.05, 1.737, 18.173], [3.654, 4.019, 13.82], [7.633, 1.928, 17.613], [2.174, 8.77, 18.133], [8.92, 5.903, 14.081], [7.023, 7.742, 15.856], [5.363, 6.936, 16.492], [6.295, 5.357, 15.596], [0.923, 5.11, 14.034], [8.743, 8.669, 16.255], [0.945, 0.244, 14.651], [5.911, 3.793, 14.233], [10.237, 9.734, 11.824], [10.584, 7.192, 12.51], [4.126, 7.26, 15.173]]}, "run_times": ["melt and quench of 2 cells with the learned potential PET-MAD, 64 runs (169 atoms): 3,575 to 5,745 s each on 4 vCPUs (AMD EPYC).", "r²SCAN relaxation, 128 runs (169 atoms): 101 to 1,097 s each on 16 vCPUs (AMD EPYC, Intel Xeon).", "HSE06 single point, 4 runs (169 atoms): 649 to 826 s each on 16 vCPUs (AMD EPYC, Intel Xeon)."]}